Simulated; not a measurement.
{"formula": "ThSi2", "space_group": "P6/mmm", "property": "relaxed structure and ground state", "method": {"name": "r²SCAN0", "program": "dft", "in_general": "The crystal is relaxed with density functional theory in a plane-wave PAW code, using r²SCAN0, a hybrid of r²SCAN with a quarter of exact exchange, with spin. DFT starts from a learned potential's guess (PET-MAD or PET-OMat) where that lies near the starting structure, and from the starting structure too where the guess goes far. A few collinear magnetic orders are tried wherever a moment survives, and the relaxation keeps the starting symmetry unless such an order lowers it. All this is at 0 K, for perfectly ordered crystals, without zero-point energy, spin–orbit coupling, a Hubbard U or long-range dispersion forces. Here r²SCAN relaxes each crystal first and searches its magnetic orders. r²SCAN0 then relaxes it again on a coarser k-mesh, and its energy is corrected to the usual mesh by the change that r²SCAN shows between the two. In HSE06, where we tested it, that leaves an error of about 2 meV per atom in an insulator, and up to 20 in a metal. Where both functionals give a crystal no moments and a gap of over 0.15 eV, and r²SCAN shows that the coarser mesh displaces its structure, that is corrected in the same way.", "caveats": ["Real samples usually lack some of their Si. This is the ideal structure, with none missing."]}, "notes": ["Thorium has no stable isotope, so this crystal is radioactive.", "r²SCAN0 began from r²SCAN's result, and ran on a coarser k-mesh. Its energy is corrected to the usual mesh by the change that r²SCAN shows between the two, which in a metal leaves it uncertain by 5 to 20 meV per atom."], "structure": {"cell": {"a": 4.104, "c": 4.165}, "sites": [["Th", "1a", 0, 0, 0], ["Si", "2d", "1/3", "2/3", 0.5]], "relaxed_in": "r²SCAN0", "starting_structure": "a measured one from the Crystallography Open Database", "before_relaxation": {"space_group": "P6/mmm", "cell": {"a": 4.136, "c": 4.126}, "sites": [["Th", "1a", 0, 0, 0], ["Si", "2d", "1/3", "2/3", 0.5]]}}, "values": {"volume_Å3_per_atom": 20.25, "density_g_per_cm3": 7.88, "formation_energy_eV_per_atom": -0.664, "band_gap_eV": 0.0, "magnetic_order": "none"}, "measured": ["Measured at an unlisted temperature: a = 4.136 Å and c = 4.126 Å (Brown, Acta Crystallographica 14, 860, 1961; COD 2310354). The relaxed volume is 0.6% smaller."], "notes_on_the_results": {"notes": ["Relaxed ThSi₂: space group P6/mmm, 3 atoms in the primitive cell, 20.25 Å³ per atom, 7.88 g/cm³", "Neighbours: Th has 12 Si at 3.15 Å. Si has 3 Si at 2.37 Å and 6 Th at 3.15 Å.", "Formation energy: −0.664 eV per atom, from fcc Th (space group Fm-3m) and Si (space group Fd-3m).", "Magnetism: no moments. No lower state with moments came from a search in r²SCAN.", "r²SCAN had relaxed the crystal to 20.42 Å³ per atom.", "Band gap (r²SCAN0): none, so it is a metal."]}, "run_times": {"this_calculation": ["r²SCAN single point, 13 runs: from 4 s (3 atoms, 9×9×9 k-mesh, spin-polarised, light settings) to 11 s (6 atoms, 450 k-points, spin-polarised, light settings) on 4 vCPUs, summing to 83 s.", "r²SCAN relaxation (3 atoms, 9×9×9 k-mesh, 6 steps): 8 s on 4 vCPUs (AMD EPYC).", "r²SCAN relaxation (3 atoms, 16×16×16 k-mesh, 5 steps): 8 s on 16 vCPUs (AMD EPYC).", "r²SCAN0 relaxation (3 atoms, 8×8×8 k-mesh, 5 steps): 1.8 min on 16 vCPUs (Intel Xeon).", "Together these used 36 vCPU-minutes."]}}